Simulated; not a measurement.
{"formula": "Ti6IrIn", "space_group": "Pm-3", "property": "orbital make-up of the electronic states", "method": {"name": "r²SCAN, with Löwdin's projections of the states", "program": "our DFT code", "known_error": "In our tests on 61 crystals, our DFT code and VASP agreed within 0.05 eV on a centre and 1 point on a share nine times in ten, but another choice of orbitals often changes a share by 10 to 60% of itself, and typically moves a centre by 0.1 eV, or by 0.3 for an early metal's d and 0.7 for a metal's p."}, "notes": ["Our DFT code projects the states on free atoms' orbitals, made orthogonal by Löwdin's method, and our own script averages over energy, so counts and shares are approximate.", "A shell's centre is the mean energy of the middle 80% of its filled states, over all its element's atoms, and its marks are the means around their 10% and 90% points. Its count includes its share of the bonds, so a formally empty shell has one too.", "Energies are from the Fermi level, and states are counted down to −12 eV, or −17 for Ti 3d, In 5s and In 5p. A shell may have gaps between its marks, so its centre is a mean and needn't be a level. Weight in a distant band can pull a mark far out, and the centre too.", "Densities of states are of both spins, and are converged to about 5%, except beside narrow peaks and in dips. Those at the Fermi level are averaged over about 0.1 eV, so beside a steep edge they take in its tail.", "The rest of the states lies in shells that aren't named, such as most elements' outer s, or in no orbital, as between the atoms. Most metals' empty p shells aren't projected on, so their neighbours' counts and shares take in part of that weight.", "These states are calculated without spin–orbit coupling, which would split In 5p and Ir 5d."], "caution": "The crystal's structure or ground state is in some doubt; see the notes after the results.", "values": {"filled_shells": {"Ti 3d": {"electrons_per_atom": 2.9, "centre_eV": -1.24, "lower_mark_eV": -3.5, "upper_mark_eV": -0.2}, "Ir 5d": {"electrons_per_atom": 7.9, "centre_eV": -3.01, "lower_mark_eV": -3.7, "upper_mark_eV": -1.4}, "In 5s": {"electrons_per_atom": 1.2, "centre_eV": -6.52, "lower_mark_eV": -7.5, "upper_mark_eV": -3.6}, "In 5p": {"electrons_per_atom": 2.8, "centre_eV": -2.48, "lower_mark_eV": -4.3, "upper_mark_eV": -0.9}}, "states_at_the_fermi_level_per_eV_per_atom": 1.16, "mean_states_per_eV_per_atom_in_ranges_from_the_fermi_level": {"−1.5 to 0 eV": 1.28, "−0.3 to 0 eV": 1.11, "0 to 0.3 eV": 1.1, "0 to 1.5 eV": 1.01}, "shares_at_the_fermi_level_percent": {"Ti 3d": 81, "Ir 5d": 4, "In 5p": 3, "In 5s": 1, "the rest": 12}, "states_at_the_fermi_level_per_eV_per_atom_of_its_element": {"Ti 3d": 1.25, "Ir 5d": 0.35, "In 5s": 0.05, "In 5p": 0.24}}, "structure": {"cell": {"a": 5.112}, "sites": [["Ti", "6f", 0.2361, 0, 0.5], ["Ir", "1a", 0, 0, 0], ["In", "1b", 0.5, 0.5, 0.5]], "relaxed_in": "r²SCAN", "starting_structure": "a calculated one from the Open Quantum Materials Database"}, "ground_state": {"method": "r²SCAN", "program": "our DFT code", "energy_above_hull_meV_per_atom": 43, "magnetic_order": "antiferromagnetic"}, "notes_on_the_results": {"notes": ["Within 1.5 eV of the Fermi level the density of states, per eV and atom and averaged over about 0.1 eV, is highest (1.92) at −0.50 eV. It stays above half of that from −1.38 to +0.28 eV. Within 1.5 eV of the Fermi level it is lowest (0.54) at the lower end of that range.", "The remaining notes are on the crystal's structure and ground state.", "DFT often gives a metal weak moments that the real one lacks, so this one's may not be real.", "In its magnetic order, a distortion strains the crystal by up to 0.5% and shifts atoms by up to 0.01 Å, which is averaged out in the structure that is given."]}, "run_times": {"this_property": ["Our DFT code, r²SCAN single point with density of states (16 atoms, 6×6×6 k-mesh, 11×11×11 k-mesh for the density of states, spin-polarised): 88 s on 16 vCPUs (AMD EPYC)."]}}